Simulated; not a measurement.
{"formula": "SrCuScTe3", "space_group": "P2_1/m", "property": "spin–orbit splittings at the band edges", "method": {"name": "r²SCAN with spin–orbit coupling", "program": "dft", "known_error": "In our tests on 11 semiconductors with no atom heavier than tellurium, r²SCAN's split-off energies were typically 5% under the measured ones (in Carrier and Wei, arXiv:cond-mat/0403409), while its gaps are usually too narrow, and its spin splittings have had only one test against measurement (Sakano et al., arXiv:1205.3005)."}, "notes": ["The bands, and so the gap, were made self-consistent with spin–orbit coupling, with no atom moved.", "The crystal has an inversion, which with time reversal keeps every level twofold, so no band's spins are split.", "Coordinates of k are in the reciprocal axes of the conventional cell.", "The remaining notes are on the crystal's structure and ground state.", "r²SCAN+rVV10 puts Cu's and Ag's filled d levels too high, so such a compound's gap is typically 0.6 to 1.1 eV too narrow, and can close."], "caution": "Some of these results are doubtful; see the notes after them.", "structure": {"cell": {"a": 8.759, "b": 4.228, "c": 9.541, "beta": 104.68}, "sites": [["Sr", "2e", 0.1926, 0.25, 0.2509], ["Cu", "2e", 0.0727, 0.25, 0.578], ["Sc", "2e", 0.675, 0.25, 0.1607], ["Te", "2e", 0.104, 0.25, 0.8647], ["Te", "2e", 0.5575, 0.25, 0.8408], ["Te", "2e", 0.7626, 0.25, 0.472]], "relaxed_in": "r²SCAN+rVV10", "starting_structure": "a calculated one from the Open Quantum Materials Database"}, "values": {"r²SCAN_gap_without_the_coupling_eV": 0.38, "r²SCAN_gap_with_the_coupling_eV": 0.28, "valence_top_at": "Γ", "conduction_bottom_at": "near k = (0, 0, 0.17)", "valence_spin_splitting_meV": 0, "valence_spin_splitting_coefficient_α_eV_Å": 0, "conduction_spin_splitting_meV": 0, "conduction_spin_splitting_coefficient_α_eV_Å": 0}, "ground_state": {"method": "r²SCAN+rVV10", "program": "dft", "energy_above_hull_meV_per_atom": 0, "magnetic_order": "none"}, "notes_on_the_results": {"notes": ["Without the coupling, the valence edge at Γ has three levels within 607 meV. With it, the second pair of levels there lies 303 meV lower than the first, and the third 770 meV lower. The closest fit to one threefold level has a split-off energy of 426 meV. That doesn't count as a value, since levels so far apart may be unrelated, and fit by chance.", "Without the coupling, the conduction edge isn't a threefold level that lies clear of the other bands, so it gets no split-off energy.", "The remaining notes are on the crystal's structure and ground state.", "The crystal's relaxation moved far from the starting structure."]}, "run_times": {"this_property": ["r²SCAN single point, 2 runs (12 atoms): 12 s (30 k-points) and 26 s (120 k-points) on 4 vCPUs (AMD EPYC).", "r²SCAN single point with band energies (12 atoms, 72 k-points, bands at 136 k-points): 12 s on 16 vCPUs (AMD EPYC).", "r²SCAN single point with band energies (12 atoms, 72 k-points, bands at 5 k-points): 19 s on 4 vCPUs (AMD EPYC).", "r²SCAN+SOC single point with band energies (12 atoms, 48 k-points, with a search for the band edges over many further k-points): 23 s on 16 vCPUs (AMD EPYC).", "Together these used 13 vCPU-minutes."]}}